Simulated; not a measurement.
{"step": "H in the O vacancy + H on a nearby anion → the vacancy + H₂, in a cell of charge +2", "site": "a vacancy of O", "place": "1.4 Å into the amorphous HfO₂ from interface 2, amorphous In₃GaZn₂O₈ over amorphous HfO₂", "stack": "amorphous HfO₂ on amorphous In₃GaZn₂O₈", "series": ["the reactions of one O vacancy (at O111, a vacancy of O) in a stack of amorphous HfO₂ on amorphous In₃GaZn₂O₈, by the reagent", "the step H in the O vacancy + H on a nearby anion → the vacancy + H₂, in a cell of charge +2, at the O vacancy of amorphous HfO₂ in a stack of amorphous HfO₂ on amorphous In₃GaZn₂O₈, by its depth at interface 2, amorphous In₃GaZn₂O₈ over amorphous HfO₂", "H in the O vacancy + H on a nearby anion → the vacancy + H₂, in a cell of charge +2, at the vacancy that O111 leaves in a stack of amorphous HfO₂ on amorphous InGa₃Zn₂O₈, and in stacks made from the same glass, by the channel's share of In among In and Ga"], "model": "The clean cell has 260 atoms and is 11.0 × 11.0 Å in the plane. It repeats 14 Å of amorphous In₃GaZn₂O₈ and 12 Å of amorphous HfO₂, with no vacuum. The periodic stack has 14 Å of amorphous In₃GaZn₂O₈ and 12 Å of amorphous HfO₂, with two abrupt interfaces and no hydrogen. Both glasses were melted and quenched together, with walls to keep their cations from mixing, on the learned potential NEP89, and then annealed on the learned potential PET-MAD, while a restraint kept the layers from polarising along the normal. This one was chosen from 8 that r²SCAN relaxed, by their energies, gaps, built-in fields and odd coordinations. It was quenched as InGaZnO₄, and In then replaced half of the Ga, evenly in depth and on the sites with more neighbours. r²SCAN aged it by keeping whichever of 812 local disturbances lowered it, and relaxed its atoms and its period at a fixed area. The glass rearranged on that replacement, with atoms moving by up to 2.3 Å, so a site may have other neighbours than in the InGaZnO₄ stack. The disorder of so small a cell leaves a built-in field of about 0.4 V/nm in the amorphous In₃GaZn₂O₈, in r²SCAN. It is one model of many possible local structures.", "method": "Plane-wave PAW DFT in our DFT code, with waves that fade out about a cutoff of 510 eV and end at 561, the one k-point (¼, ¼, ¼) and 0.01 eV of Gaussian smearing. A model of springs sketched routes for this step, with its possible partners and the sides from which they meet. A learned potential followed those, and proposed 4 routes. The meta-GGA r²SCAN took a single point at each one's top, and relaxed the ends of the lowest 3, with all atoms free in a fixed lattice. It ran a climbing-image nudged elastic band of five inner images on 2 of them, and the one with about the lowest top is given, with a preference for the named bonds and for low ends. The screened hybrid HSE06 then relaxed that route's ends and band again. The values in the double range-separated hybrid HISS are single points on HSE06's structures. A charge's periodic images are removed by this study's own solution of Komsa and Pasquarello's model for layered dielectrics. A band edge is the bulk's in the same functional, lined up by the potential in its layer. Every functional's start, top and end were solved with a search for lower electronic states. This is one step at one site of one model, and another mechanism can be lower. The energies have no vibrations, tunnelling or temperature.", "known_errors": "Against 10 measured activation energies of H₂'s reaction with dangling bonds and of the H's loss, with zero-point terms, HSE06 was 0.35 eV off on average (16% of their size). That missed our marks, but beat predicting no change between like cases. The others' mean misses were: HISS 0.36 eV (17%), r²SCAN 0.39 eV (18%). At the Si and Ge of a channel, its barriers counted from H₂ in the gas were on average 0.33 eV too low (21%), and its energies to free an H atom 0.48 eV too high (18%). Some of the measured barriers count from H₂ dissolved in the oxide, which could move that first error by 0.1 eV (6%) either way. Those are all in Si, SiGe, SiC or SiO₂, and no other material's, passivant's or step's energy was checked. In 162 cases drawn at random, a wider search from another seed found a top over 0.1 eV lower in r²SCAN for 11, by up to 1.05 eV (65% of its barrier). In 124 cases, VASP's r²SCAN barrier on the same structures differed by 0.01 eV on average (0.9%).", "notes": ["In HSE06 and r²SCAN the end's H₂ is stretched, so it is bound to the site and not free.", "In HSE06 and r²SCAN the program warned that an end may lie above its minimum, which would make the barrier from it too low.", "In HSE06 and r²SCAN an atom over 5 Å away moves by over 0.4 Å between the ends, so the energies may include a change in the stack itself.", "In HSE06 the path dips at least 0.10 eV under its start on that side of the top, so the barrier from that dip is higher.", "In r²SCAN the path dips at least 0.06 eV under its start on that side of the top, so the barrier from that dip is higher.", "The two paths differ in whether Hf172–O201, In27–O240, In39–O204, Zn50–O125 and O99–Hf162 change, so some of the functionals' spread may come from that."], "conventions": "The reaction energy is the end's less the start's. Each is this route's own local minimum, with the reactants or the products side by side, and their lowest form can lie well under it. Atoms keep their numbers in the clean stack, but for added ones and the site's own H, which follow those, and z runs across the layers. Each near atom is given in one periodic image, so a bond may cross the cell's edge. An IAO charge is an atom's charge in our DFT code's intrinsic atomic orbitals. This thin cell's gap is wider than the bulk's, so it can hold a carrier on atoms that it would leave in a thick layer.", "bonds_in_HSE06": {"broken": ["In27–O207", "In31–H261", "Hf155–O238", "Hf172–O201", "Hf177–O214", "O200–H262"], "formed": ["In27–O240", "In39–O204", "Zn50–O125", "O87–Hf177", "O99–Hf162", "Hf159–O214", "Hf166–O194", "H261–H262"]}, "barrier_eV": {"HSE06": 1.4, "HISS": 1.47, "r²SCAN": 1.25}, "reverse_barrier_eV": {"HSE06": 0.33, "HISS": 0.34, "r²SCAN": 0.36}, "reaction_energy_eV": {"HSE06": 1.07, "HISS": 1.14, "r²SCAN": 0.9}, "agreement_of_the_functionals": {"spread_of_the_barrier": "0.22 eV, or 16% of HSE06's barrier", "all_give_the_reaction_energy_one_sign": true}, "paths": {"HSE06": {"distance_along_it_angstrom": [0.0, 1.89, 4.07, 5.74, 7.3, 8.46, 10.15], "uncorrected_energy_eV": [0.0, -0.1, 0.43, 1.38, 1.16, 1.15, 1.07], "lengths_angstrom": {"In27–O207": [2.27, 2.37, 3.78, 4.18, 4.02, 3.77, 2.92], "In27–O240": [2.58, 2.47, 2.18, 2.18, 2.18, 2.17, 2.21], "In31–H261": [1.84, 1.83, 2.35, 3.18, 2.6, 2.58, 2.41], "In39–O204": [2.95, 2.47, 2.63, 2.64, 2.43, 2.39, 2.37], "Zn50–O125": [2.72, 2.43, 2.31, 2.25, 2.21, 2.2, 2.23], "O87–Hf177": [3.07, 2.19, 2.17, 2.15, 2.14, 2.15, 2.16], "O99–Hf162": [2.92, 2.24, 2.16, 2.19, 2.2, 2.21, 2.25], "Hf151–H261": [2.15, 2.16, 2.18, 2.29, 2.37, 2.45, 2.27], "Hf152–H261": [3.18, 3.16, 2.29, 2.41, 3.2, 2.66, 3.07], "Hf155–O238": [2.57, 2.82, 3.67, 3.91, 3.81, 3.7, 3.08], "Hf157–H261": [2.98, 3.15, 2.75, 2.51, 2.75, 2.74, 3.09], "Hf159–O214": [3.39, 2.62, 2.7, 2.64, 2.57, 2.54, 2.55], "Hf166–O194": [3.09, 2.73, 2.66, 2.63, 2.62, 2.63, 2.68], "Hf172–O201": [2.81, 3.15, 3.14, 3.15, 3.15, 3.14, 3.13], "Hf177–O214": [2.26, 3.42, 3.34, 3.38, 3.44, 3.46, 3.45], "O200–H262": [0.96, 0.96, 0.96, 1.43, 2.38, 2.62, 2.66], "H261–H262": [2.98, 2.91, 2.54, 0.87, 0.76, 0.76, 0.78]}}, "r²SCAN": {"distance_along_it_angstrom": [0.0, 1.67, 3.74, 5.27, 6.84, 8.15, 9.91], "uncorrected_energy_eV": [0.0, -0.06, 0.4, 1.25, 1.02, 1.0, 0.89], "lengths_angstrom": {"In27–O207": [2.31, 2.71, 3.9, 4.18, 4.04, 3.66, 2.65], "In31–H261": [1.84, 1.86, 2.51, 3.18, 2.59, 2.53, 2.35], "O87–Hf177": [2.95, 2.17, 2.16, 2.14, 2.13, 2.13, 2.15], "Hf151–H261": [2.17, 2.15, 2.17, 2.3, 2.41, 2.39, 2.26], "Hf152–H261": [3.17, 3.04, 2.19, 2.36, 3.18, 2.72, 3.24], "Hf155–O238": [2.58, 3.01, 3.76, 3.91, 3.84, 3.62, 2.96], "Hf157–H261": [3.03, 3.13, 2.72, 2.56, 2.71, 2.88, 3.19], "Hf159–O214": [3.35, 2.63, 2.71, 2.58, 2.55, 2.5, 2.54], "Hf166–O194": [3.01, 2.6, 2.57, 2.54, 2.54, 2.55, 2.62], "Hf177–O214": [2.32, 3.4, 3.33, 3.41, 3.45, 3.49, 3.47], "O200–H262": [0.97, 0.97, 0.97, 1.42, 2.45, 2.6, 2.68], "H261–H262": [2.95, 2.84, 2.43, 0.88, 0.76, 0.77, 0.79]}}}, "hydrogen's_vibrations_in_r²SCAN": {"moving_atoms_with_all_others_held": ["H261", "H262"], "harmonic_modes_per_cm": {"start": [695, 721, 771, 885, 1455, 3594], "top": ["350i", 633, 770, 1178, 1549, 2363], "end": [319, 571, 601, 851, 1070, 3446]}, "zero_point_energy_to_add_eV": {"barrier": {"H": -0.101, "D": -0.071}, "reverse_barrier": {"H": -0.023, "D": -0.016}, "reaction_energy": {"H": -0.078, "D": -0.055}}}, "rates": {"about": "Estimates as (kT/h) exp(−barrier/kT), with any zero-point term above, and with no entropy or tunnelling. They are for atoms that already lie as at that end, so the supply of a reactant isn't in them. A barrier under 0.15 eV has none, nor has a path with no top between its ends, or an end that is held or that lies over a dip. The isotope ratio is from the harmonic partition functions of the modes above. An error of 0.1 eV is a factor of 18 at 125 °C, and of 6 at 400 °C.", "forward at 125 °C": {"log10_per_second": {"HSE06": -3.5, "HISS": -4.4, "r²SCAN": -1.6}, "spread_in_decades": 2.8, "rate_over_that_with_D_for_every_moving_H": 2.7}, "forward at 400 °C": {"log10_per_second": {"HSE06": 3.4, "HISS": 2.9, "r²SCAN": 4.5}, "spread_in_decades": 1.6, "rate_over_that_with_D_for_every_moving_H": 2.0}, "reverse at 125 °C": {"log10_per_second": {"HSE06": 9.0, "HISS": 8.9, "r²SCAN": 8.7}, "spread_in_decades": 0.3, "rate_over_that_with_D_for_every_moving_H": 1.7}, "reverse at 400 °C": {"log10_per_second": {"HSE06": 10.8, "HISS": 10.8, "r²SCAN": 10.6}, "spread_in_decades": 0.2, "rate_over_that_with_D_for_every_moving_H": 1.6}}, "electrons_in_HSE06": {"gap of amorphous In₃GaZn₂O₈, eV": 2.26, "start": {"iao_charges": {"H261": -0.25, "H262": 0.37, "Hf151": 1.5, "In31": 1.05, "Hf157": 1.54, "Hf152": 1.57, "O200": -0.79}, "localised orbitals over the valence edge of amorphous In₃GaZn₂O₈": [{"eV": 4.96, "spin": "both", "filling": 0.0, "largest_shares": {"H261": 0.07, "In31": 0.06, "Hf151": 0.06, "Hf152": 0.04}}]}, "top": {"iao_charges": {"H261": -0.15, "H262": 0.18, "Hf151": 1.57, "In31": 1.18, "Hf157": 1.55, "Hf152": 1.58, "O200": -0.83}, "localised orbitals over the valence edge of amorphous In₃GaZn₂O₈": [{"eV": 5.4, "spin": "both", "filling": 0.0, "largest_shares": {"Hf152": 0.1, "H261": 0.04, "H262": 0.02, "In36": 0.02}}]}, "end": {"iao_charges": {"H261": -0.09, "H262": 0.14, "Hf151": 1.49, "In31": 1.2, "Hf157": 1.56, "Hf152": 1.58, "O200": -0.83}}}, "ends_in_HSE06": {"start": [{"atom": "H261", "bonds_angstrom": {"In31": 1.841, "Hf151": 2.152}, "bond_angles_degrees": [119.2]}, {"atom": "H262", "bonds_angstrom": {"O200": 0.963}}, {"atom": "Hf151", "bonds_angstrom": {"O61": 1.976, "O106": 1.998, "O100": 2.025, "H261": 2.152, "O192": 2.158, "O200": 2.178}}, {"atom": "In31", "bonds_angstrom": {"H261": 1.841, "O62": 2.07, "O75": 2.123, "O233": 2.133, "O207": 2.246}}, {"atom": "Hf157", "bonds_angstrom": {"O138": 1.942, "O86": 1.959, "O205": 2.022, "O224": 2.023, "O71": 2.264}}, {"atom": "Hf152", "bonds_angstrom": {"O67": 2.011, "O233": 2.072, "O224": 2.092, "O231": 2.108, "O107": 2.116, "O192": 2.162}}, {"atom": "O200", "bonds_angstrom": {"H262": 0.963, "Hf151": 2.178, "Hf154": 2.45, "Hf142": 2.495}, "bond_angles_degrees": [92.6, 92.6, 95.1, 118.1, 124.9, 129.1]}], "end": [{"atom": "H261", "bonds_angstrom": {"H262": 0.78, "Hf151": 2.274}, "bond_angles_degrees": [99.2]}, {"atom": "H262", "bonds_angstrom": {"H261": 0.78}}, {"atom": "Hf151", "bonds_angstrom": {"O106": 1.951, "O100": 2.017, "O200": 2.051, "O61": 2.055, "O192": 2.19, "H261": 2.274}}, {"atom": "In31", "bonds_angstrom": {"O62": 2.045, "O233": 2.07, "O75": 2.078, "O207": 2.093}, "bond_angles_degrees": [83.5, 91.5, 96.0, 112.7, 139.1, 139.9]}, {"atom": "Hf157", "bonds_angstrom": {"O138": 1.948, "O86": 1.991, "O205": 2.016, "O224": 2.017, "O71": 2.207}}, {"atom": "Hf152", "bonds_angstrom": {"O67": 2.04, "O233": 2.063, "O224": 2.064, "O231": 2.111, "O192": 2.139, "O107": 2.147}}, {"atom": "O200", "bonds_angstrom": {"Hf151": 2.051, "Hf142": 2.159, "Hf154": 2.329}, "bond_angles_degrees": [98.8, 124.9, 130.7]}]}, "near_atoms_in_HSE06_angstrom": {"start": {"H262": [-0.69, -0.24, -0.92], "H261": [1.12, 0.61, 1.29], "O200": [-0.58, 0.71, -1.03], "Hf151": [-0.49, 1.94, 0.76], "O205": [2.24, -0.09, -1.05], "Hf157": [1.67, -1.87, -0.26], "O192": [-1.43, 0.57, 2.14], "O71": [0.37, -1.58, -2.09], "O224": [0.15, -2.4, 0.96], "Hf154": [1.09, 0.43, -2.8], "Hf152": [-0.93, -1.5, 2.51], "O207": [2.62, 2.87, 2.58], "Hf142": [-3.02, 1.07, -1.41], "O106": [-2.28, 2.49, 0.07], "O135": [-2.68, -0.86, -1.85], "O100": [0.74, 3.22, -0.23], "O67": [-2.41, -2.45, 1.51], "O184": [-1.84, -3.04, -0.88], "O233": [0.63, -0.78, 3.65], "Hf153": [-1.46, -2.21, -2.84], "O241": [1.0, 2.52, -2.9], "In31": [1.91, 0.77, 2.94], "O120": [-0.57, 0.77, -3.98], "O61": [0.04, 3.13, 2.26], "O86": [3.1, -2.27, 1.02], "Hf155": [-3.6, 1.35, 2.14], "O138": [2.54, -3.05, -1.54], "O244": [4.11, 0.66, 0.87], "O87": [-2.77, 2.22, -2.97], "O107": [-0.34, -3.17, 3.67], "O231": [-1.96, -1.17, 4.32], "O75": [0.9, 1.66, 4.58], "Hf177": [-0.26, 2.92, -4.61], "O125": [-2.77, 3.34, 2.57], "O62": [3.65, -0.26, 3.39], "O194": [-0.86, 4.37, -3.17], "Hf162": [-3.34, 4.24, 0.75], "O238": [5.34, 2.42, 3.23], "In39": [-1.21, 4.37, 3.67], "O204": [-2.7, -5.06, 1.66], "O214": [1.64, 2.0, -5.4], "Hf159": [3.8, -0.54, -4.8], "O203": [2.31, -1.12, 5.91], "Hf166": [-3.33, -5.14, -2.07], "In27": [2.08, 3.43, 4.71], "Zn50": [-3.56, 2.82, 5.13], "O234": [3.29, 1.89, 5.64], "O240": [0.91, 3.69, 6.99], "O99": [-5.43, -5.47, 2.33], "Hf172": [2.23, -5.33, -6.04], "O201": [4.97, -5.18, -6.61]}, "top, those over 0.1 Å from the start": {"H262": [0.0, 0.0, 0.0], "H261": [0.39, -0.19, 0.76], "O200": [-0.51, 0.82, -1.05], "Hf151": [-0.29, 2.0, 0.75], "O205": [2.35, -0.28, -1.04], "Hf157": [1.74, -2.03, -0.3], "O192": [-1.34, 0.7, 2.27], "O71": [0.43, -1.72, -2.07], "O224": [0.24, -2.51, 1.05], "Hf154": [1.07, 0.33, -2.68], "Hf152": [-0.84, -1.42, 2.43], "O207": [1.99, 1.76, 1.41], "Hf142": [-2.66, 1.04, -1.44], "O106": [-2.28, 2.34, 0.28], "O135": [-2.68, -0.9, -1.96], "O100": [0.57, 3.42, -0.32], "O233": [0.73, -0.64, 3.59], "O241": [0.92, 2.37, -2.96], "In31": [2.17, 0.81, 3.19], "O120": [-0.66, 0.51, -3.86], "O61": [0.07, 3.36, 2.24], "O86": [3.24, -2.37, 0.97], "Hf155": [-3.48, 1.28, 1.91], "O138": [2.63, -3.16, -1.62], "O244": [4.39, 0.41, 0.71], "O87": [-2.52, 2.27, -3.08], "O107": [-0.26, -3.01, 3.71], "O231": [-1.88, -0.95, 4.34], "O75": [1.06, 1.81, 4.62], "Hf177": [-0.74, 2.81, -4.17], "O125": [-2.82, 3.39, 2.71], "O62": [3.9, -0.28, 3.41], "O194": [-1.05, 4.5, -2.9], "Hf162": [-3.66, 4.42, 1.11], "O238": [4.1, 2.6, 3.29], "In39": [-1.2, 4.5, 3.62], "O204": [-2.67, -4.98, 2.03], "O214": [2.15, 1.6, -5.42], "Hf159": [3.7, -0.46, -4.83], "O203": [2.36, -1.01, 5.77], "Hf166": [-3.21, -5.33, -1.97], "In27": [2.01, 3.58, 5.17], "Zn50": [-3.54, 2.98, 4.8], "O234": [3.33, 1.96, 5.9], "O240": [0.88, 3.82, 7.02], "O99": [-5.36, -5.67, 2.14], "Hf172": [2.02, -5.5, -5.91], "O201": [5.08, -5.25, -6.61]}, "end, those over 0.1 Å from the start": {"H262": [1.48, 0.53, 0.51], "O200": [-0.63, 0.84, -1.07], "Hf151": [-0.55, 2.02, 0.6], "O205": [2.23, -0.2, -0.94], "Hf157": [1.71, -2.04, -0.32], "O192": [-1.32, 0.62, 2.1], "O71": [0.42, -1.72, -2.08], "Hf154": [1.0, 0.34, -2.66], "Hf152": [-0.85, -1.43, 2.45], "O207": [2.44, 2.66, 2.32], "Hf142": [-2.75, 0.99, -1.48], "O106": [-2.39, 2.49, 0.16], "O135": [-2.76, -0.95, -1.97], "O233": [0.81, -0.72, 3.43], "O241": [0.89, 2.39, -2.95], "In31": [2.16, 0.86, 3.34], "O120": [-0.69, 0.53, -3.85], "O61": [-0.1, 3.25, 2.19], "O86": [3.18, -2.42, 0.96], "Hf155": [-3.48, 1.27, 1.98], "O138": [2.61, -3.16, -1.63], "O244": [4.17, 0.55, 0.82], "O87": [-2.58, 2.26, -3.09], "O107": [-0.21, -3.07, 3.68], "O231": [-1.83, -1.07, 4.28], "O75": [0.84, 1.75, 4.68], "Hf177": [-0.78, 2.83, -4.14], "O125": [-2.91, 3.31, 2.72], "O62": [3.84, -0.3, 3.37], "O194": [-1.03, 4.5, -2.87], "Hf162": [-3.58, 4.36, 1.02], "O238": [5.02, 2.51, 3.3], "In39": [-1.28, 4.53, 3.58], "O204": [-2.53, -5.12, 2.09], "O214": [2.19, 1.57, -5.4], "Hf159": [3.68, -0.41, -4.8], "O203": [2.34, -0.99, 5.72], "Hf166": [-3.24, -5.27, -1.98], "In27": [1.92, 3.54, 5.05], "Zn50": [-3.59, 2.94, 4.81], "O99": [-5.26, -5.64, 2.13], "Hf172": [2.03, -5.5, -5.92], "O201": [5.07, -5.25, -6.62]}}, "other_routes_in_r²SCAN": ["Its end relaxed to the start's bonds, or most of the way.", "Its top lies 0.46 eV under the given one's, and in it O205–H261 also forms and H261–H262 doesn't change as named."], "run_times": ["r²SCAN relaxation in our DFT code (260 atoms): 135 s on 16 vCPUs (AMD EPYC).", "r²SCAN single point with a search for lower states in our DFT code, 4 runs (260 to 261 atoms): 175 to 523 s each on 32 vCPUs (AMD EPYC, Intel Xeon).", "sketches of the reaction's routes from a model of springs: 6 s on 2 vCPUs (AMD EPYC).", "searches for saddles and their ends with a learned potential, and not DFT (261 atoms): 31 s on one shared H100.", "r²SCAN single point in our DFT code, 4 runs (261 atoms): 81 to 152 s each on 16 vCPUs (AMD EPYC, Intel Xeon).", "r²SCAN relaxation of a reaction's end in our DFT code, 7 runs (261 atoms): 248 to 871 s each on 16 vCPUs (AMD EPYC, Intel Xeon).", "r²SCAN elastic band in our DFT code, 2 runs (261 atoms): 955 to 2,090 s each on 32 vCPUs (AMD EPYC, Intel Xeon).", "HSE06 relaxation in our DFT code (260 atoms): 35 s on one H200.", "HSE06 single point with a search for lower states in our DFT code (260 atoms): 1,199 s on 32 vCPUs (AMD EPYC).", "HSE06 relaxation of a reaction's end in our DFT code, 2 runs (261 atoms): 22 to 25 s each on one H200.", "HSE06 elastic band in our DFT code (261 atoms): 233 s on one H200.", "HSE06 single point with a search for lower states in our DFT code, 3 runs (261 atoms): 59 to 66 s each on one H200.", "HISS single point with a search for lower states in our DFT code, 3 runs (261 atoms): 78 to 111 s each on one H200.", "HISS single point with a search for lower states in our DFT code (260 atoms): 1,479 s on 32 vCPUs (AMD EPYC).", "r²SCAN displacements of hydrogen in our DFT code, 3 runs (261 atoms): 439 to 617 s each on 16 vCPUs (AMD EPYC, Intel Xeon)."]}